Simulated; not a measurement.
{"formula": "YbMo6S8", "space_group": "R-3", "property": "Bader charges", "method": {"name": "r²SCAN, with Bader's analysis of the density", "program": "our DFT code", "known_error": "In our tests on over 100 crystals, our DFT code's and VASP's mean charges of an element differed by 0.01 e in the median, and by about 0.3 e at most, in perchlorates, where our DFT code's match a calculation with all the electrons."}, "notes": ["Sites are numbered by element in the order of the structure's list, and are given only where an element's atoms differ by 0.05 e or more.", "A Bader charge is not an oxidation state: in a salt it's usually smaller, and in an alloy it also counts how the atoms share the space.", "Our own script averages the atoms' charges, and gives any maximum of the density on a bond between two like atoms of a non-metal or metalloid to those atoms.", "Electrons between the atoms, as in an electride, count as an atom's unless the density has a maximum there.", "The values leave out spin–orbit coupling.", "The remaining notes are on the crystal's structure and ground state.", "r²SCAN binds trivalent Yb too weakly, by about 0.6 eV for each Yb atom beyond its usual error, and divalent YbCl₂ by 0.4, in our tests against measurement. It also puts Yb's filled 4f levels too high, which narrows the gap of a compound of divalent Yb or closes it.", "r²SCAN can give a metal moments that are too large, or that the real one lacks, and can choose the wrong order."], "caution": "The crystal's structure or ground state is in some doubt; see the notes after the results.", "values": {"mean_charges_e": {"Yb": 1.76, "Mo": 1.0, "S": -0.97}, "charges_of_unlike_sites_e": {"S1": -0.93, "S2": -0.98}, "mean_basin_volumes_Å3": {"Yb": 16.3, "Mo": 13.2, "S": 22.5}}, "structure": {"cell": {"a": 9.172, "c": 11.337}, "sites": [["Yb", "3a", 0, 0, 0], ["Mo", "18f", 0.0173, 0.1746, 0.4022], ["S", "6c", 0, 0, 0.2387], ["S", "18f", 0.0014, 0.378, 0.251]], "relaxed_in": "r²SCAN", "starting_structure": "a measured one from the Crystallography Open Database"}, "ground_state": {"method": "r²SCAN", "program": "our DFT code", "energy_above_hull_meV_per_atom": 0, "magnetic_order": "ferromagnetic", "kind_of_order_is_decided_in_this_method": false}, "notes_on_the_results": {"notes": ["The remaining notes are on the crystal's structure and ground state.", "The magnetic order is undecided, since the lowest states are too close to rank with confidence.", "The ground state's Fermi level lies about 0.3 eV below a gap of about 1.2 eV, with 2 holes between them for every 15 atoms.", "With an open 4f shell on Yb, the crystal may really have a gap: in our tests r²SCAN left none in NaYbS₂, to which HSE06 gave 2.2 eV."]}, "run_times": {"this_property": ["Our DFT code, r²SCAN single point with Bader charges (15 atoms, 432 k-points, spin-polarised): 60 s on 16 vCPUs (AMD EPYC)."]}}